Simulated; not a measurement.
{"formula": "Tl2H2S", "space_group": "C2/m", "property": "band gap", "method": {"name": "HSE06, without phonons or spin–orbit coupling, but for the values that name the coupling", "program": "dft", "known_error": "In our tests on 150 semiconductors to which it gave 1 to 4 eV, HSE06 missed the measured gap by 0.3 eV on average, and was up to about 1 eV too narrow in ionic ones."}, "notes": ["The change that spin–orbit coupling makes to the gap is from HSE06 made self-consistent with it.", "In our tests on 16 gaps under 4 eV, HSE06 with the coupling was 0.2 eV narrower than measured on average, and it can be 1 eV narrower in an ionic crystal.", "Coordinates of k are in the reciprocal axes of the conventional cell."], "structure": {"cell": {"a": 6.895, "b": 3.986, "c": 9.838, "beta": 101.73}, "sites": [["Tl", "4i", 0.2803, 0, 0.8186], ["H", "4i", 0.4741, 0, 0.5298], ["S", "2a", 0, 0, 0]], "relaxed_in": "r²SCAN+rVV10", "starting_structure": "a calculated one from the Alexandria database"}, "values": {"band_gap_eV": 1.61, "gap_type": "indirect", "valence_top_at": "zone-boundary point k = (0, 0, 0.5)", "conduction_bottom_at": "zone-boundary point k = (1, 0, −0.5)", "least_direct_gap_eV": 1.95, "least_direct_gap_at": "zone-boundary point k = (1, 0, −0.5)", "band_gap_with_spin_orbit_eV": 1.48, "least_direct_gap_with_spin_orbit_eV": 1.81}, "ground_state": {"method": "r²SCAN+rVV10", "program": "dft", "energy_above_hull_meV_per_atom": 49, "band_gap_eV": 1.3, "band_gap_with_spin_orbit_eV": 1.17, "magnetic_order": "none"}, "run_times": {"this_property": ["HSE06 single point (5 atoms, 120 k-points): 16 s on 16 vCPUs (Intel Xeon).", "HSE06 single point with band energies (5 atoms, 30 k-points, bands at 1 k-point): 6 s on 16 vCPUs (Intel Xeon).", "HSE06+SOC single point with band energies (5 atoms, 30 k-points, bands at 1 k-point): 32 s on 16 vCPUs (Intel Xeon).", "Together these used 14 vCPU-minutes."]}}